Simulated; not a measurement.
{"material": "YIn on F-terminated diamond(110)", "family": "contacts to diamond", "design": {"semiconductor": "diamond", "face": "(110)", "contact": "YIn", "termination": "F"}, "name": "YIn on F-terminated diamond(110)", "semiconductor": "diamond", "semiconductor_face": "(110)", "contact": "YIn", "contact_structure": "relaxed from COD 1539397", "contact_space_group": "Pm-3m", "spin": "none, so any magnetic order is left out", "terminating_element": "F", "segregated_element": null, "method": "Periodic cells of alternating semiconductor and contact, each with two interfaces and its own orientation of the contact, which takes the strain. The learned potential PET-MAD chose each cell's endings and arrangement. Our DFT code then relaxed all but the semiconductor's middle in r²SCAN (PAW, 480 eV). That build's own runs of the bulk crystals set its energies and levels against tables of the crystals' lattices, energies of formation and HSE06 band edges. Those tables and the comparison with measurements were made beforehand, with older builds of our DFT code. A barrier joins r²SCAN's Fermi level to the bulk's HSE06 band edges through the electrostatic potential in that middle, with spin–orbit coupling in the valence edge. It and the interface energy are means of the cell's two interfaces. The interface energy is against the bulk semiconductor and the strained contact, whose strain energy is the learned potential's, at the chemical potentials given, which are in the middle of any range that is left free, and against the pure element for any added atoms. That with no reservoir has each cell at the potentials that favour it least, of those that the two crystals allow. A relaxation has settled once its forces are under 0.12 eV/Å and the next step promises under 0.03 eV, or once they are under 0.35 eV/Å and two steps have gained under 0.03 eV.", "check_against_measurements": {"summary": "This method failed its comparison with measurements on such contacts. Against published hole barriers of 38 contacts on bare or terminated diamond, it was 0.62 eV off (root mean square), and 0.31 eV too high on average. The difference between two contacts or terminations was 0.66 eV off, which ties with the 0.67 eV of predicting none. Compounds and interface energies are unchecked. That comparison came before terminated faces were made to keep their order, and a rerun of most of those cases was no better. The calculated gap is 5.30 eV, against a measured 5.47 (as quoted by Baumann and Nemanich, Journal of Applied Physics 83, 2072, 1998). So these values are this method's, and aren't known to be a real contact's.", "properties": {}}, "notes": ["the interface energy includes the added atoms' binding, against their own gas or crystal, so it can be negative", "every interface is clean and at 0 K; the search lets the outer 3 to 4 Å of each crystal mix, which for a reactive metal can take up most or all of the contact, as that may be only 11 Å thick", "the search is short and can miss the lowest arrangement, and the barriers have no image lowering or band bending", "the k-mesh is shifted to leave out the zone's centre, so states at a band's very edge aren't sampled; a negative barrier means that the Fermi level lies in the band, and its size is rough", "VASP supplied the band edges' small steps from the k-mesh to the true extrema, and the spin–orbit shift", "each face has one terminating atom for each of its outer atoms, and the search favoured arrangements that keep that layer on it under the contact"], "caution": "Some of these results are doubtful; see the notes after them.", "electron_barrier_eV": 2.21, "hole_barrier_eV": 3.09, "hse06_band_gap_eV": 5.3, "interface_energy_J_per_m2": -7.63, "interface_energy_with_no_reservoir_J_per_m2": -7.41, "values_are": "means over the cells", "cells_without_a_result": 0, "barrier_standard_error_eV": 0.48, "barrier_standard_error_is": "from the difference between a cell's two interfaces", "chemical_potentials_against_the_elements_eV": {"C": 0.0, "Y": -0.62, "In": -0.62}, "cells": [{"contact_face": "(100)", "contact_strains_percent": [0.6, -5.1], "area_angstrom2": 53.8, "formula": "C168F24In12Y16", "electron_barrier_eV": 1.89, "hole_barrier_eV": 3.41, "interface_energy_J_per_m2": -6.7, "k_mesh": [4, 4, 1], "largest_force_eV_per_angstrom": 0.284, "relaxation_settled": true, "thickest_mixed_layer_angstrom": 0.0, "contact_atoms": 28, "contact_atoms_over_3.6_angstrom_from_the_semiconductors": 24, "structure_from_the_learned_potential": {"lattice_angstrom": [[0.0, 7.121, 0.0], [-7.553, 0.0, 0.0], [1.451, -1.754, 34.904]], "species": ["In", "In", "In", "In", "Y", "Y", "Y", "Y", "F", "F", "F", "F", "F", "F", "F", "F", "F", "F", "F", "F", "C", "C", "C", "C", "C", "C", "C", "C", "C", "C", "C", "C", "C", "C", "C", "C", "C", "C", "C", "C", "C", "C", "C", "C", "C", "C", "C", "C", "C", "C", "C", "C", "C", "C", "C", "C", "C", "C", "C", "C", "C", "C", "C", "C", "C", "C", "C", "C", "C", "C", "C", "C", "C", "C", "C", "C", "C", "C", "C", "C", "C", "C", "C", "C", "C", "C", "C", "C", "C", "C", "C", "C", "C", "C", "C", "C", "C", "C", "C", "C", "C", "C", "C", "C", "C", "C", "C", "C", "C", "C", "C", "C", "C", "C", "C", "C", "C", "C", "C", "C", "C", "C", "C", "C", "C", "C", "C", "C", "C", "C", "C", "C", "C", "C", "C", "C", "C", "C", "C", "C", "C", "C", "C", "C", "C", "C", "C", "C", "C", "C", "C", "C", "C", "C", "C", "C", "C", "C", "C", "C", "C", "C", "C", "C", "C", "C", "C", "C", "C", "C", "C", "C", "C", "C", "C", "C", "C", "C", "C", "C", "C", "C", "C", "C", "C", "C", "C", "C", "F", "F", "F", "F", "F", "F", "F", "F", "F", "F", "F", "F", "Y", "Y", "Y", "Y", "In", "In", "In", "In", "Y", "Y", "Y", "Y", "In", "In", "In", "In", "Y", "Y", "Y", "Y"], "cartesian_positions_angstrom": [[-5.458, 5.753, -13.279], [-5.458, 2.192, -13.279], [-1.68, 5.771, -13.277], [-1.679, 2.21, -13.277], [-7.358, 4.055, -11.494], [-3.58, 3.908, -11.496], [-3.58, 0.348, -11.495], [-7.358, 0.495, -11.492], [-1.252, 4.896, -9.437], [-5.03, 3.076, -9.408], [-1.255, 1.333, -9.436], [-5.03, 6.643, -9.407], [-2.516, 3.063, -9.397], [-6.284, 4.905, -9.423], [-2.502, 6.631, -9.398], [-6.293, 1.354, -9.419], [0.001, 3.044, -9.368], [-3.781, 4.936, -9.392], [-0.001, 6.6, -9.366], [-3.784, 1.379, -9.392], [-1.252, 4.42, -8.121], [-5.032, 0.031, -8.111], [-5.036, 3.585, -8.111], [-6.292, 0.856, -8.111], [-2.512, 3.593, -8.108], [-1.256, 0.857, -8.117], [0.002, 3.595, -8.098], [-2.515, 0.036, -8.107], [-6.295, 4.414, -8.114], [-3.775, 4.409, -8.098], [-3.775, 0.852, -8.101], [0.003, 0.036, -8.092], [-1.257, 5.359, -6.934], [0.0, 2.657, -6.921], [-5.035, 6.213, -6.927], [-3.773, 1.796, -6.925], [-6.292, 5.357, -6.93], [-1.256, 1.796, -6.929], [-5.034, 2.651, -6.92], [-2.516, 6.216, -6.925], [-6.293, 1.798, -6.921], [-2.512, 2.654, -6.923], [-3.775, 5.359, -6.92], [0.003, 6.215, -6.913], [-1.261, 4.448, -5.668], [-5.038, -0.0, -5.664], [-6.295, 4.448, -5.666], [-5.035, 3.564, -5.659], [-7.552, 3.561, -5.66], [-6.294, 0.885, -5.66], [-2.518, 3.563, -5.665], [-3.775, 0.884, -5.664], [-3.775, 4.449, -5.66], [-2.514, 0.0, -5.662], [-1.26, 0.887, -5.666], [-0.002, 0.004, -5.657], [-5.035, 2.666, -4.407], [-5.035, 6.227, -4.405], [-1.259, 5.343, -4.408], [-2.519, 6.226, -4.407], [-3.775, 1.782, -4.407], [-2.516, 2.669, -4.408], [-6.295, 5.344, -4.408], [-0.003, 2.666, -4.404], [-3.779, 5.343, -4.404], [-6.295, 1.784, -4.405], [-1.261, 1.78, -4.408], [-7.554, 6.228, -4.403], [0.0, 0.0, -3.147], [-1.259, 4.451, -3.147], [0.0, 3.561, -3.147], [-1.259, 0.89, -3.147], [-5.036, 0.0, -3.147], [-6.294, 4.451, -3.147], [-5.036, 3.561, -3.147], [-6.294, 0.89, -3.147], [-2.518, 0.0, -3.147], [-3.777, 4.451, -3.147], [-2.518, 3.561, -3.147], [-3.777, 0.89, -3.147], [-6.294, 1.78, -1.888], [0.0, 6.231, -1.888], [-6.294, 5.341, -1.888], [0.0, 2.67, -1.888], [-3.777, 1.78, -1.888], [-5.036, 6.231, -1.888], [-3.777, 5.341, -1.888], [-5.036, 2.67, -1.888], [-1.259, 1.78, -1.888], [-2.518, 6.231, -1.888], [-1.259, 5.341, -1.888], [-2.518, 2.67, -1.888], [-5.036, 3.561, -0.629], [-6.294, 0.89, -0.629], [-5.036, 0.0, -0.629], [-6.294, 4.451, -0.629], [-2.518, 3.561, -0.629], [-3.777, 0.89, -0.629], [-2.518, 0.0, -0.629], [-3.777, 4.451, -0.629], [0.0, 3.561, -0.629], [-1.259, 0.89, -0.629], [0.0, 0.0, -0.629], [-1.259, 4.451, -0.629], [-3.777, 5.341, 0.629], [-5.036, 2.67, 0.629], [-3.777, 1.78, 0.629], [-5.036, 6.231, 0.629], [-1.259, 5.341, 0.629], [-2.518, 2.67, 0.629], [-1.259, 1.78, 0.629], [-2.518, 6.231, 0.629], [-6.294, 5.341, 0.629], [-7.553, 2.67, 0.629], [-6.294, 1.78, 0.629], [-7.553, 6.231, 0.629], [-2.518, 0.0, 1.888], [-3.777, 4.451, 1.888], [-2.518, 3.561, 1.888], [-3.777, 0.89, 1.888], [0.0, 0.0, 1.888], [-1.259, 4.451, 1.888], [0.0, 3.561, 1.888], [-1.259, 0.89, 1.888], [-5.036, 0.0, 1.888], [-6.294, 4.451, 1.888], [-5.036, 3.561, 1.888], [-6.294, 0.89, 1.888], [-1.259, 1.78, 3.147], [-2.518, 6.231, 3.147], [-1.259, 5.341, 3.147], [-2.518, 2.67, 3.147], [-6.294, 1.78, 3.147], [-7.553, 6.231, 3.147], [-6.294, 5.341, 3.147], [-7.553, 2.67, 3.147], [-3.777, 1.78, 3.147], [-5.036, 6.231, 3.147], [-3.777, 5.341, 3.147], [-5.036, 2.67, 3.147], [-3.778, 4.448, 4.411], [-5.034, 3.562, 4.406], [-1.258, 4.444, 4.404], [-6.294, 4.447, 4.406], [-5.035, 0.001, 4.406], [-2.519, 3.564, 4.406], [-2.518, 0.003, 4.406], [-6.295, 0.887, 4.409], [-3.777, 0.886, 4.408], [0.001, 0.001, 4.404], [-1.257, 0.887, 4.407], [-7.553, 3.562, 4.406], [-3.78, 5.344, 5.67], [-7.554, 6.23, 5.664], [-3.776, 1.786, 5.662], [-6.293, 5.344, 5.664], [-6.295, 1.788, 5.662], [-2.517, 6.229, 5.66], [-1.258, 1.781, 5.665], [-5.035, 2.671, 5.663], [-5.036, 6.228, 5.663], [-1.259, 5.342, 5.662], [-2.517, 2.669, 5.662], [-0.002, 2.668, 5.663], [-1.259, 0.876, 6.928], [-6.294, 0.879, 6.923], [-2.516, 0.013, 6.925], [-6.295, 4.435, 6.924], [-2.515, 3.581, 6.924], [-7.552, 0.018, 6.932], [-3.777, 4.436, 6.933], [-5.034, 3.578, 6.926], [-3.774, 0.87, 6.927], [-1.256, 4.44, 6.927], [-5.036, 0.018, 6.923], [-0.002, 3.577, 6.933], [-2.515, 2.633, 8.1], [-6.294, 1.82, 8.103], [-6.295, 5.378, 8.101], [-2.518, 6.191, 8.101], [-1.253, 5.381, 8.109], [-5.032, 2.637, 8.11], [-1.253, 1.816, 8.109], [-3.772, 1.812, 8.116], [-5.036, 6.196, 8.105], [-3.777, 5.372, 8.124], [-7.549, 6.201, 8.117], [-7.547, 2.642, 8.123], [-6.3, 4.849, 9.393], [-2.523, 3.169, 9.389], [-6.292, 1.286, 9.394], [-2.523, 6.734, 9.39], [-5.035, 6.717, 9.404], [-5.024, 3.148, 9.412], [-1.246, 4.859, 9.411], [-3.78, 4.888, 9.434], [-1.249, 1.296, 9.407], [-3.78, 1.321, 9.424], [-7.542, 3.13, 9.433], [-0.002, 6.695, 9.429], [-5.901, 5.836, 11.501], [-5.9, 2.274, 11.503], [-2.125, 5.744, 11.501], [-2.125, 2.183, 11.5], [-0.227, 4.018, 13.278], [-0.227, 0.458, 13.278], [-4.003, 3.999, 13.28], [-4.003, 0.438, 13.281], [-2.116, 2.228, 15.421], [-5.892, 2.217, 15.419], [-2.116, 5.788, 15.421], [-5.892, 5.778, 15.42], [-4.004, 4.006, 17.455], [-0.226, 4.004, 17.454], [-4.004, 0.446, 17.455], [-0.226, 0.444, 17.454], [-2.117, 2.235, 19.49], [-5.894, 2.213, 19.49], [-2.117, 5.796, 19.49], [-5.894, 5.773, 19.49]]}, "structure_relaxed_in_r2scan": {"lattice_angstrom": [[0.0, 7.121, 0.0], [-7.553, 0.0, 0.0], [1.289, -1.809, 35.62]], "species": ["In", "In", "In", "In", "Y", "Y", "Y", "Y", "F", "F", "F", "F", "F", "F", "F", "F", "F", "F", "F", "F", "C", "C", "C", "C", "C", "C", "C", "C", "C", "C", "C", "C", "C", "C", "C", "C", "C", "C", "C", "C", "C", "C", "C", "C", "C", "C", "C", "C", "C", "C", "C", "C", "C", "C", "C", "C", "C", "C", "C", "C", "C", "C", "C", "C", "C", "C", "C", "C", "C", "C", "C", "C", "C", "C", "C", "C", "C", "C", "C", "C", "C", "C", "C", "C", "C", "C", "C", "C", "C", "C", "C", "C", "C", "C", "C", "C", "C", "C", "C", "C", "C", "C", "C", "C", "C", "C", "C", "C", "C", "C", "C", "C", "C", "C", "C", "C", "C", "C", "C", "C", "C", "C", "C", "C", "C", "C", "C", "C", "C", "C", "C", "C", "C", "C", "C", "C", "C", "C", "C", "C", "C", "C", "C", "C", "C", "C", "C", "C", "C", "C", "C", "C", "C", "C", "C", "C", "C", "C", "C", "C", "C", "C", "C", "C", "C", "C", "C", "C", "C", "C", "C", "C", "C", "C", "C", "C", "C", "C", "C", "C", "C", "C", "C", "C", "C", "C", "C", "C", "F", "F", "F", "F", "F", "F", "F", "F", "F", "F", "F", "F", "Y", "Y", "Y", "Y", "In", "In", "In", "In", "Y", "Y", "Y", "Y", "In", "In", "In", "In", "Y", "Y", "Y", "Y"], "cartesian_positions_angstrom": [[-5.545, 5.743, -13.538], [-5.972, 2.738, -13.857], [-1.094, 6.299, -13.907], [-1.577, 2.193, -13.524], [-7.821, 4.334, -11.569], [-4.036, 3.267, -11.572], [-3.122, -0.273, -11.75], [-6.864, 0.742, -11.589], [-1.257, 4.961, -9.364], [-4.916, 3.019, -9.411], [-1.285, 1.309, -9.466], [-4.976, 6.562, -9.373], [-2.586, 3.019, -9.406], [-6.278, 4.85, -9.476], [-2.644, 6.581, -9.433], [-6.279, 1.394, -9.373], [-0.057, 3.05, -9.405], [-2.552, 4.808, -11.325], [0.056, 6.634, -9.423], [-4.588, 1.213, -11.19], [-1.283, 4.405, -8.105], [-4.968, 0.065, -8.114], [-4.962, 3.635, -8.111], [-6.271, 0.843, -8.1], [-2.588, 3.626, -8.115], [-1.288, 0.839, -8.161], [-0.007, 3.594, -8.112], [-2.595, 0.07, -8.122], [-6.273, 4.397, -8.153], [-3.776, 4.486, -8.105], [-3.776, 0.924, -8.098], [0.002, 0.039, -8.121], [-1.274, 5.356, -6.93], [-0.003, 2.648, -6.938], [-5.023, 6.222, -6.93], [-3.778, 1.784, -6.908], [-6.284, 5.354, -6.953], [-1.275, 1.792, -6.953], [-5.02, 2.663, -6.932], [-2.536, 6.222, -6.938], [-6.282, 1.796, -6.929], [-2.534, 2.659, -6.934], [-3.778, 5.345, -6.911], [-0.002, 6.212, -6.944], [-1.262, 4.449, -5.666], [-5.035, 0.003, -5.662], [-6.293, 4.446, -5.677], [-5.031, 3.565, -5.663], [-7.555, 3.56, -5.671], [-6.294, 0.889, -5.665], [-2.52, 3.563, -5.664], [-3.777, 0.901, -5.641], [-3.776, 4.461, -5.645], [-2.522, 0.004, -5.667], [-1.263, 0.886, -5.677], [-0.001, 0.001, -5.675], [-5.037, 2.671, -4.405], [-5.038, 6.229, -4.406], [-1.259, 5.341, -4.408], [-2.518, 6.231, -4.408], [-3.778, 1.779, -4.395], [-2.518, 2.671, -4.407], [-6.297, 5.34, -4.413], [-0.0, 2.67, -4.41], [-3.778, 5.338, -4.396], [-6.295, 1.782, -4.407], [-1.26, 1.782, -4.413], [-7.554, 6.231, -4.413], [0.0, 0.0, -3.147], [-1.259, 4.451, -3.147], [0.0, 3.561, -3.147], [-1.259, 0.89, -3.147], [-5.036, 0.0, -3.147], [-6.294, 4.451, -3.147], [-5.036, 3.561, -3.147], [-6.294, 0.89, -3.147], [-2.518, 0.0, -3.147], [-3.777, 4.451, -3.147], [-2.518, 3.561, -3.147], [-3.777, 0.89, -3.147], [-6.294, 1.78, -1.888], [0.0, 6.231, -1.888], [-6.294, 5.341, -1.888], [0.0, 2.67, -1.888], [-3.777, 1.78, -1.888], [-5.036, 6.231, -1.888], [-3.777, 5.341, -1.888], [-5.036, 2.67, -1.888], [-1.259, 1.78, -1.888], [-2.518, 6.231, -1.888], [-1.259, 5.341, -1.888], [-2.518, 2.67, -1.888], [-5.036, 3.561, -0.629], [-6.294, 0.89, -0.629], [-5.036, 0.0, -0.629], [-6.294, 4.451, -0.629], [-2.518, 3.561, -0.629], [-3.777, 0.89, -0.629], [-2.518, 0.0, -0.629], [-3.777, 4.451, -0.629], [0.0, 3.561, -0.629], [-1.259, 0.89, -0.629], [0.0, 0.0, -0.629], [-1.259, 4.451, -0.629], [-3.777, 5.341, 0.629], [-5.036, 2.67, 0.629], [-3.777, 1.78, 0.629], [-5.036, 6.231, 0.629], [-1.259, 5.341, 0.629], [-2.518, 2.67, 0.629], [-1.259, 1.78, 0.629], [-2.518, 6.231, 0.629], [-6.294, 5.341, 0.629], [-7.553, 2.67, 0.629], [-6.294, 1.78, 0.629], [-7.553, 6.231, 0.629], [-2.518, 0.0, 1.888], [-3.777, 4.451, 1.888], [-2.518, 3.561, 1.888], [-3.777, 0.89, 1.888], [0.0, 0.0, 1.888], [-1.259, 4.451, 1.888], [0.0, 3.561, 1.888], [-1.259, 0.89, 1.888], [-5.036, 0.0, 1.888], [-6.294, 4.451, 1.888], [-5.036, 3.561, 1.888], [-6.294, 0.89, 1.888], [-1.259, 1.78, 3.147], [-2.518, 6.231, 3.147], [-1.259, 5.341, 3.147], [-2.518, 2.67, 3.147], [-6.294, 1.78, 3.147], [-7.553, 6.231, 3.147], [-6.294, 5.341, 3.147], [-7.553, 2.67, 3.147], [-3.777, 1.78, 3.147], [-5.036, 6.231, 3.147], [-3.777, 5.341, 3.147], [-5.036, 2.67, 3.147], [-3.778, 4.45, 4.406], [-5.037, 3.562, 4.407], [-1.258, 4.45, 4.407], [-6.295, 4.45, 4.41], [-5.036, 0.001, 4.412], [-2.518, 3.558, 4.395], [-2.517, -0.002, 4.396], [-6.295, 0.889, 4.41], [-3.777, 0.888, 4.405], [0.001, 0.0, 4.408], [-1.257, 0.889, 4.407], [-7.553, 3.561, 4.412], [-3.774, 5.346, 5.664], [-7.556, 6.23, 5.665], [-3.776, 1.781, 5.659], [-6.296, 5.342, 5.67], [-6.294, 1.782, 5.671], [-2.518, 6.241, 5.644], [-1.26, 1.783, 5.667], [-5.033, 2.669, 5.664], [-5.034, 6.228, 5.677], [-1.261, 5.343, 5.664], [-2.518, 2.677, 5.64], [-0.002, 2.668, 5.678], [-1.275, 0.88, 6.938], [-6.296, 0.869, 6.941], [-2.518, 0.005, 6.912], [-6.293, 4.429, 6.938], [-2.518, 3.563, 6.908], [-7.567, 0.012, 6.929], [-3.761, 4.442, 6.933], [-5.022, 3.573, 6.93], [-3.763, 0.881, 6.926], [-1.274, 4.44, 6.935], [-5.024, 0.014, 6.953], [-0.013, 3.573, 6.954], [-2.521, 2.707, 8.1], [-6.292, 1.819, 8.118], [-6.296, 5.373, 8.112], [-2.516, 6.267, 8.106], [-1.328, 5.407, 8.116], [-5.012, 2.622, 8.102], [-1.339, 1.854, 8.119], [-3.709, 1.843, 8.11], [-5.01, 6.176, 8.154], [-3.7, 5.413, 8.116], [-7.573, 6.18, 8.101], [-7.581, 2.62, 8.164], [-6.348, 4.832, 9.406], [-3.309, 2.965, 11.181], [-6.235, 1.3, 9.423], [-1.276, 6.568, 11.33], [-5.017, 6.626, 9.48], [-5.02, 3.177, 9.374], [-1.326, 4.799, 9.406], [-3.657, 4.798, 9.419], [-1.397, 1.239, 9.431], [-3.712, 1.212, 9.365], [-7.573, 3.087, 9.47], [0.004, 6.728, 9.362], [-6.529, 6.095, 11.554], [-5.584, 2.505, 11.592], [-2.749, 5.014, 11.582], [-1.859, 1.471, 11.763], [-0.279, 3.961, 13.534], [0.182, 0.915, 13.906], [-4.675, 4.487, 13.867], [-4.271, 0.38, 13.557], [-2.33, 2.474, 15.45], [-5.94, 2.604, 16.063], [-2.175, 6.04, 15.46], [-6.102, 6.15, 16.075], [-3.81, 4.266, 17.846], [-0.682, 4.277, 17.785], [-3.807, 0.739, 17.786], [-0.678, 0.734, 17.839], [-2.163, 2.463, 20.188], [-6.1, 2.614, 19.552], [-2.325, 6.017, 20.153], [-5.936, 6.194, 19.546]]}}, {"contact_face": "(100)", "contact_strains_percent": [0.6, -5.1], "area_angstrom2": 53.8, "formula": "C168F24In12Y15", "electron_barrier_eV": 2.7, "hole_barrier_eV": 2.6, "interface_energy_J_per_m2": -9.58, "rough_electron_barriers_at_the_semiconductors_upper_and_lower_faces_from_the_field_in_its_middle_eV": [1.33, 4.06], "k_mesh": [6, 4, 1], "largest_force_eV_per_angstrom": 0.268, "relaxation_settled": true, "thickest_mixed_layer_angstrom": 0.0, "contact_atoms": 27, "contact_atoms_over_3.6_angstrom_from_the_semiconductors": 22, "structure_from_the_learned_potential": {"lattice_angstrom": [[5.035, 0.0, 0.0], [0.0, 10.682, 0.0], [-0.021, 0.002, 34.961]], "species": ["In", "In", "In", "In", "Y", "Y", "Y", "Y", "F", "F", "F", "F", "F", "F", "F", "F", "F", "F", "F", "F", "C", "C", "C", "C", "C", "C", "C", "C", "C", "C", "C", "C", "C", "C", "C", "C", "C", "C", "C", "C", "C", "C", "C", "C", "C", "C", "C", "C", "C", "C", "C", "C", "C", "C", "C", "C", "C", "C", "C", "C", "C", "C", "C", "C", "C", "C", "C", "C", "C", "C", "C", "C", "C", "C", "C", "C", "C", "C", "C", "C", "C", "C", "C", "C", "C", "C", "C", "C", "C", "C", "C", "C", "C", "C", "C", "C", "C", "C", "C", "C", "C", "C", "C", "C", "C", "C", "C", "C", "C", "C", "C", "C", "C", "C", "C", "C", "C", "C", "C", "C", "C", "C", "C", "C", "C", "C", "C", "C", "C", "C", "C", "C", "C", "C", "C", "C", "C", "C", "C", "C", "C", "C", "C", "C", "C", "C", "C", "C", "C", "C", "C", "C", "C", "C", "C", "C", "C", "C", "C", "C", "C", "C", "C", "C", "C", "C", "C", "C", "C", "C", "C", "C", "C", "C", "C", "C", "C", "C", "C", "C", "C", "C", "C", "C", "C", "C", "C", "C", "F", "F", "F", "F", "F", "F", "F", "F", "F", "F", "F", "F", "Y", "Y", "Y", "In", "In", "In", "In", "Y", "Y", "Y", "Y", "In", "In", "In", "In", "Y", "Y", "Y", "Y"], "cartesian_positions_angstrom": [[2.528, 0.037, -12.109], [0.007, 2.774, -12.068], [0.005, 8.034, -12.072], [2.52, 5.385, -12.039], [0.008, 0.06, -10.356], [2.524, 2.653, -10.286], [2.521, 8.091, -10.251], [-0.0, 5.424, -10.223], [1.278, 1.42, -8.27], [3.76, 1.424, -8.271], [3.766, 4.97, -8.214], [1.238, 8.538, -8.209], [3.817, 8.523, -8.21], [1.276, 4.974, -8.217], [-0.012, 6.79, -8.092], [2.516, 10.355, -8.093], [5.035, 3.274, -8.082], [2.523, 6.824, -8.073], [2.52, 3.287, -8.043], [5.043, 10.422, -8.018], [1.257, 1.823, -6.89], [3.783, 1.818, -6.892], [3.777, 5.389, -6.865], [1.26, 5.389, -6.873], [5.036, 2.652, -6.862], [3.778, 8.947, -6.859], [1.261, 8.944, -6.854], [0.0, 6.209, -6.838], [2.518, 9.767, -6.842], [2.52, 2.636, -6.836], [2.518, 6.215, -6.833], [5.038, 9.769, -6.807], [1.258, 4.431, -5.682], [1.26, 0.874, -5.683], [3.776, 4.432, -5.675], [3.775, 7.991, -5.672], [3.776, 0.873, -5.681], [1.259, 7.996, -5.668], [5.034, 3.565, -5.661], [0.001, 7.13, -5.653], [2.518, 3.565, -5.652], [2.517, 0.009, -5.658], [2.515, 7.132, -5.649], [5.038, 0.014, -5.641], [3.775, 5.343, -4.406], [1.259, 1.785, -4.407], [1.256, 5.342, -4.404], [3.777, 1.781, -4.408], [1.259, 8.906, -4.405], [3.779, 8.904, -4.403], [5.034, 2.673, -4.4], [-0.004, 6.233, -4.394], [2.518, 6.234, -4.4], [2.52, 2.671, -4.397], [2.518, 9.793, -4.4], [5.037, 9.796, -4.39], [0.0, 7.121, -3.147], [3.777, 4.451, -3.147], [0.0, 0.0, -3.147], [3.777, 8.011, -3.147], [0.0, 3.561, -3.147], [3.777, 0.89, -3.147], [2.518, 7.121, -3.147], [1.259, 4.451, -3.147], [2.518, 0.0, -3.147], [1.259, 8.011, -3.147], [2.518, 3.561, -3.147], [1.259, 0.89, -3.147], [1.259, 8.902, -1.888], [0.0, 6.231, -1.888], [1.259, 1.78, -1.888], [0.0, 9.792, -1.888], [1.259, 5.341, -1.888], [0.0, 2.67, -1.888], [3.777, 8.902, -1.888], [2.518, 6.231, -1.888], [3.777, 1.78, -1.888], [2.518, 9.792, -1.888], [3.777, 5.341, -1.888], [2.518, 2.67, -1.888], [2.518, 0.0, -0.629], [1.259, 8.011, -0.629], [2.518, 3.561, -0.629], [1.259, 0.89, -0.629], [2.518, 7.121, -0.629], [1.259, 4.451, -0.629], [0.0, 0.0, -0.629], [3.777, 8.011, -0.629], [0.0, 3.561, -0.629], [3.777, 0.89, -0.629], [0.0, 7.121, -0.629], [3.777, 4.451, -0.629], [3.777, 1.78, 0.629], [2.518, 9.792, 0.629], [3.777, 5.341, 0.629], [2.518, 2.67, 0.629], [3.777, 8.902, 0.629], [2.518, 6.231, 0.629], [1.259, 1.78, 0.629], [0.0, 9.792, 0.629], [1.259, 5.341, 0.629], [0.0, 2.67, 0.629], [1.259, 8.902, 0.629], [0.0, 6.231, 0.629], [0.0, 3.561, 1.888], [3.777, 0.89, 1.888], [0.0, 7.121, 1.888], [3.777, 4.451, 1.888], [0.0, 0.0, 1.888], [3.777, 8.011, 1.888], [2.518, 3.561, 1.888], [1.259, 0.89, 1.888], [2.518, 7.121, 1.888], [1.259, 4.451, 1.888], [2.518, 0.0, 1.888], [1.259, 8.011, 1.888], [1.259, 5.341, 3.147], [0.0, 2.67, 3.147], [1.259, 8.902, 3.147], [0.0, 6.231, 3.147], [1.259, 1.78, 3.147], [0.0, 9.792, 3.147], [3.777, 5.341, 3.147], [2.518, 2.67, 3.147], [3.777, 8.902, 3.147], [2.518, 6.231, 3.147], [3.777, 1.78, 3.147], [2.518, 9.792, 3.147], [5.037, 3.56, 4.4], [1.258, 4.452, 4.4], [0.001, 7.12, 4.4], [2.519, 7.117, 4.403], [2.52, -0.0, 4.4], [2.518, 3.561, 4.398], [1.262, 8.01, 4.4], [5.037, -0.001, 4.401], [3.777, 4.454, 4.399], [3.776, 8.01, 4.399], [3.778, 0.891, 4.4], [1.261, 0.892, 4.4], [5.037, 2.671, 5.659], [2.52, 9.79, 5.657], [1.26, 1.786, 5.658], [2.519, 6.224, 5.656], [3.778, 8.905, 5.658], [3.778, 5.343, 5.656], [-0.001, 6.227, 5.651], [0.002, 9.788, 5.654], [1.263, 8.905, 5.657], [1.259, 5.341, 5.654], [2.519, 2.669, 5.651], [3.782, 1.785, 5.657], [5.039, 0.003, 6.907], [2.522, 0.006, 6.913], [2.519, 3.564, 6.905], [5.039, 3.561, 6.913], [2.519, 7.12, 6.91], [3.78, 0.889, 6.916], [1.26, 4.447, 6.912], [1.26, 0.891, 6.915], [3.776, 8.006, 6.913], [3.782, 4.448, 6.91], [5.036, 7.123, 6.906], [1.261, 8.004, 6.911], [5.038, 9.78, 8.162], [2.524, 2.655, 8.161], [2.52, 6.21, 8.172], [2.519, 9.787, 8.172], [5.039, 2.66, 8.178], [5.038, 6.214, 8.162], [1.262, 5.356, 8.175], [3.776, 8.923, 8.178], [3.779, 5.358, 8.177], [3.784, 1.798, 8.187], [1.261, 8.922, 8.174], [1.26, 1.8, 8.183], [0.002, 0.034, 9.335], [2.529, 3.583, 9.345], [2.521, 7.146, 9.352], [5.036, 7.151, 9.338], [1.268, 4.408, 9.354], [3.782, 4.413, 9.352], [2.518, 0.032, 9.367], [3.775, 7.971, 9.362], [3.78, 0.851, 9.378], [1.265, 7.971, 9.357], [5.042, 3.597, 9.364], [1.262, 0.854, 9.375], [5.038, 10.12, 10.585], [2.542, 3.018, 10.579], [5.039, 6.6, 10.611], [2.518, 10.158, 10.628], [2.528, 6.605, 10.633], [5.052, 3.082, 10.645], [1.305, 4.894, 10.668], [3.745, 4.906, 10.658], [3.784, 8.447, 10.679], [1.254, 8.44, 10.678], [3.785, 1.31, 10.705], [1.234, 1.308, 10.703], [5.025, 5.135, 12.647], [2.512, 7.945, 12.7], [5.025, 0.415, 12.715], [5.028, 8.183, 14.45], [2.508, 5.24, 14.49], [2.509, -0.037, 14.494], [5.021, 2.813, 14.595], [5.028, 0.05, 16.652], [2.512, 8.017, 16.675], [5.026, 5.431, 16.621], [2.508, 2.666, 16.642], [2.508, 0.004, 18.716], [5.026, 8.082, 18.716], [2.507, 5.357, 18.699], [5.025, 2.753, 18.719], [5.026, 0.055, 20.756], [2.507, 8.037, 20.766], [5.024, 5.395, 20.748], [2.508, 2.715, 20.749]]}, "structure_relaxed_in_r2scan": {"lattice_angstrom": [[5.035, 0.0, 0.0], [0.0, 10.682, 0.0], [0.346, 1.384, 36.253]], "species": ["In", "In", "In", "In", "Y", "Y", "Y", "Y", "F", "F", "F", "F", "F", "F", "F", "F", "F", "F", "F", "F", "C", "C", "C", "C", "C", "C", "C", "C", "C", "C", "C", "C", "C", "C", "C", "C", "C", "C", "C", "C", "C", "C", "C", "C", "C", "C", "C", "C", "C", "C", "C", "C", "C", "C", "C", "C", "C", "C", "C", "C", "C", "C", "C", "C", "C", "C", "C", "C", "C", "C", "C", "C", "C", "C", "C", "C", "C", "C", "C", "C", "C", "C", "C", "C", "C", "C", "C", "C", "C", "C", "C", "C", "C", "C", "C", "C", "C", "C", "C", "C", "C", "C", "C", "C", "C", "C", "C", "C", "C", "C", "C", "C", "C", "C", "C", "C", "C", "C", "C", "C", "C", "C", "C", "C", "C", "C", "C", "C", "C", "C", "C", "C", "C", "C", "C", "C", "C", "C", "C", "C", "C", "C", "C", "C", "C", "C", "C", "C", "C", "C", "C", "C", "C", "C", "C", "C", "C", "C", "C", "C", "C", "C", "C", "C", "C", "C", "C", "C", "C", "C", "C", "C", "C", "C", "C", "C", "C", "C", "C", "C", "C", "C", "C", "C", "C", "C", "C", "C", "F", "F", "F", "F", "F", "F", "F", "F", "F", "F", "F", "F", "Y", "Y", "Y", "In", "In", "In", "In", "Y", "Y", "Y", "Y", "In", "In", "In", "In", "Y", "Y", "Y", "Y"], "cartesian_positions_angstrom": [[1.477, -1.046, -13.41], [-0.984, 1.668, -13.82], [-1.087, 7.323, -13.471], [1.576, 3.751, -13.724], [0.438, 0.251, -9.414], [3.158, 3.473, -9.379], [2.983, 7.677, -8.934], [1.158, 5.958, -11.308], [2.222, 4.035, -11.456], [4.172, 1.725, -10.231], [4.752, 4.689, -10.395], [1.276, 10.327, -11.337], [4.013, 9.357, -9.888], [3.392, 6.874, -11.195], [-0.005, 6.877, -8.164], [2.468, 10.528, -8.144], [5.105, 3.408, -8.092], [1.182, 7.836, -10.185], [2.206, 5.508, -9.434], [6.713, 12.66, -9.768], [1.282, 1.848, -6.812], [3.783, 1.84, -6.84], [3.759, 5.374, -6.834], [1.281, 5.454, -6.742], [5.054, 2.626, -6.832], [3.769, 8.937, -6.896], [1.254, 8.955, -6.873], [-0.014, 6.158, -6.846], [2.513, 9.748, -6.826], [2.537, 2.579, -6.922], [2.522, 6.136, -6.892], [5.039, 9.697, -6.858], [1.264, 4.433, -5.677], [1.256, 0.876, -5.681], [3.782, 4.436, -5.678], [3.758, 8.006, -5.685], [3.795, 0.873, -5.691], [1.258, 7.995, -5.697], [5.039, 3.583, -5.656], [-0.014, 7.152, -5.676], [2.525, 3.568, -5.695], [2.522, 0.029, -5.671], [2.508, 7.134, -5.672], [5.041, 0.011, -5.688], [3.773, 5.337, -4.4], [1.261, 1.779, -4.4], [1.26, 5.344, -4.392], [3.782, 1.778, -4.406], [1.259, 8.903, -4.408], [3.772, 8.901, -4.408], [5.038, 2.67, -4.405], [-0.005, 6.231, -4.405], [2.516, 6.226, -4.408], [2.522, 2.664, -4.419], [2.518, 9.793, -4.407], [5.034, 9.784, -4.414], [0.0, 7.121, -3.147], [3.777, 4.451, -3.147], [0.0, 0.0, -3.147], [3.777, 8.011, -3.147], [0.0, 3.561, -3.147], [3.777, 0.89, -3.147], [2.518, 7.121, -3.147], [1.259, 4.451, -3.147], [2.518, 0.0, -3.147], [1.259, 8.011, -3.147], [2.518, 3.561, -3.147], [1.259, 0.89, -3.147], [1.259, 8.902, -1.888], [0.0, 6.231, -1.888], [1.259, 1.78, -1.888], [0.0, 9.792, -1.888], [1.259, 5.341, -1.888], [0.0, 2.67, -1.888], [3.777, 8.902, -1.888], [2.518, 6.231, -1.888], [3.777, 1.78, -1.888], [2.518, 9.792, -1.888], [3.777, 5.341, -1.888], [2.518, 2.67, -1.888], [2.518, 0.0, -0.629], [1.259, 8.011, -0.629], [2.518, 3.561, -0.629], [1.259, 0.89, -0.629], [2.518, 7.121, -0.629], [1.259, 4.451, -0.629], [0.0, 0.0, -0.629], [3.777, 8.011, -0.629], [0.0, 3.561, -0.629], [3.777, 0.89, -0.629], [0.0, 7.121, -0.629], [3.777, 4.451, -0.629], [3.777, 1.78, 0.629], [2.518, 9.792, 0.629], [3.777, 5.341, 0.629], [2.518, 2.67, 0.629], [3.777, 8.902, 0.629], [2.518, 6.231, 0.629], [1.259, 1.78, 0.629], [0.0, 9.792, 0.629], [1.259, 5.341, 0.629], [0.0, 2.67, 0.629], [1.259, 8.902, 0.629], [0.0, 6.231, 0.629], [0.0, 3.561, 1.888], [3.777, 0.89, 1.888], [0.0, 7.121, 1.888], [3.777, 4.451, 1.888], [0.0, 0.0, 1.888], [3.777, 8.011, 1.888], [2.518, 3.561, 1.888], [1.259, 0.89, 1.888], [2.518, 7.121, 1.888], [1.259, 4.451, 1.888], [2.518, 0.0, 1.888], [1.259, 8.011, 1.888], [1.259, 5.341, 3.147], [0.0, 2.67, 3.147], [1.259, 8.902, 3.147], [0.0, 6.231, 3.147], [1.259, 1.78, 3.147], [0.0, 9.792, 3.147], [3.777, 5.341, 3.147], [2.518, 2.67, 3.147], [3.777, 8.902, 3.147], [2.518, 6.231, 3.147], [3.777, 1.78, 3.147], [2.518, 9.792, 3.147], [5.036, 3.563, 4.407], [1.258, 4.454, 4.41], [0.0, 7.12, 4.412], [2.519, 7.119, 4.41], [2.52, -0.001, 4.402], [2.517, 3.565, 4.406], [1.26, 8.008, 4.404], [5.035, -0.002, 4.4], [3.777, 4.454, 4.409], [3.777, 8.009, 4.411], [3.777, 0.891, 4.398], [1.26, 0.89, 4.403], [5.035, 2.674, 5.662], [2.518, 9.788, 5.659], [1.259, 1.784, 5.662], [2.517, 6.23, 5.679], [3.777, 8.897, 5.67], [3.775, 5.343, 5.675], [-0.002, 6.23, 5.682], [0.001, 9.787, 5.654], [1.26, 8.894, 5.656], [1.257, 5.346, 5.676], [2.518, 2.674, 5.66], [3.776, 1.783, 5.649], [5.03, -0.001, 6.898], [2.522, 0.002, 6.906], [2.516, 3.566, 6.923], [5.035, 3.565, 6.924], [2.512, 7.119, 6.942], [3.776, 0.894, 6.892], [1.257, 4.454, 6.937], [1.258, 0.885, 6.909], [3.776, 8.002, 6.942], [3.776, 4.454, 6.931], [5.04, 7.122, 6.949], [1.259, 8.014, 6.918], [5.039, 9.776, 8.147], [2.525, 2.647, 8.166], [2.51, 6.217, 8.236], [2.514, 9.784, 8.168], [5.024, 2.646, 8.167], [5.042, 6.218, 8.253], [1.259, 5.338, 8.233], [3.776, 8.922, 8.196], [3.774, 5.352, 8.209], [3.776, 1.768, 8.164], [1.26, 8.913, 8.166], [1.257, 1.796, 8.169], [-0.025, 0.045, 9.296], [2.53, 3.546, 9.382], [2.475, 7.213, 9.395], [5.083, 7.228, 9.423], [1.255, 4.364, 9.428], [3.772, 4.393, 9.368], [2.537, 0.066, 9.329], [3.774, 7.992, 9.417], [3.782, 0.894, 9.386], [1.266, 8.072, 9.401], [5.016, 3.552, 9.374], [1.249, 0.847, 9.331], [5.072, 10.078, 10.545], [2.603, 2.963, 10.638], [5.106, 6.73, 10.804], [2.467, 10.176, 10.617], [2.454, 6.682, 10.727], [4.942, 2.999, 10.662], [1.252, 4.864, 10.706], [3.774, 4.966, 10.628], [3.736, 8.482, 10.721], [0.67, 10.486, 12.74], [3.11, -0.634, 12.828], [1.212, 1.338, 10.643], [4.426, 5.4, 13.028], [1.637, 8.479, 12.265], [4.115, 1.042, 12.012], [4.381, 8.121, 14.667], [1.898, 5.942, 14.62], [1.82, 0.434, 15.097], [4.383, 2.718, 14.673], [4.349, 0.228, 16.84], [1.846, 8.325, 16.804], [4.394, 5.636, 16.838], [1.853, 3.2, 16.618], [1.83, 0.218, 18.73], [4.35, 8.318, 18.876], [1.891, 5.697, 18.858], [4.381, 3.072, 18.744], [4.344, 0.383, 20.717], [1.799, 8.305, 21.013], [4.423, 5.828, 20.882], [1.868, 2.787, 20.549]]}}, {"contact_face": "(110)", "contact_strains_percent": [-5.1, -5.1], "area_angstrom2": 35.9, "formula": "C112F16In10Y10", "electron_barrier_eV": 2.05, "hole_barrier_eV": 3.25, "interface_energy_J_per_m2": -6.59, "rough_electron_barriers_at_the_semiconductors_upper_and_lower_faces_from_the_field_in_its_middle_eV": [2.49, 1.61], "k_mesh": [6, 6, 1], "largest_force_eV_per_angstrom": 0.33, "relaxation_settled": true, "thickest_mixed_layer_angstrom": 0.0, "contact_atoms": 20, "contact_atoms_over_3.6_angstrom_from_the_semiconductors": 18, "structure_from_the_learned_potential": {"lattice_angstrom": [[5.035, 3.561, 0.0], [-5.035, 3.561, 0.0], [-1.627, 1.811, 36.091]], "species": ["Y", "Y", "In", "In", "In", "In", "Y", "Y", "F", "F", "F", "F", "F", "F", "F", "F", "C", "C", "C", "C", "C", "C", "C", "C", "C", "C", "C", "C", "C", "C", "C", "C", "C", "C", "C", "C", "C", "C", "C", "C", "C", "C", "C", "C", "C", "C", "C", "C", "C", "C", "C", "C", "C", "C", "C", "C", "C", "C", "C", "C", "C", "C", "C", "C", "C", "C", "C", "C", "C", "C", "C", "C", "C", "C", "C", "C", "C", "C", "C", "C", "C", "C", "C", "C", "C", "C", "C", "C", "C", "C", "C", "C", "C", "C", "C", "C", "C", "C", "C", "C", "C", "C", "C", "C", "C", "C", "C", "C", "C", "C", "C", "C", "C", "C", "C", "C", "C", "C", "C", "C", "C", "C", "C", "C", "C", "C", "C", "C", "F", "F", "F", "F", "F", "F", "F", "F", "Y", "Y", "In", "In", "In", "In", "Y", "Y", "In", "In", "Y", "Y"], "cartesian_positions_angstrom": [[2.143, 2.422, -16.856], [1.099, 5.981, -16.46], [-0.995, 3.884, -15.576], [4.027, 4.511, -15.563], [-3.618, 4.492, -13.834], [1.416, 3.944, -13.807], [-0.915, 5.977, -12.866], [-1.442, 2.42, -12.641], [2.527, 3.084, -10.715], [0.011, 6.655, -10.707], [-0.021, 3.09, -10.696], [-2.514, 3.102, -10.672], [-1.249, 4.818, -10.642], [-1.256, 1.23, -10.591], [1.254, 1.242, -10.604], [1.262, 4.801, -10.604], [2.516, 2.635, -9.393], [0.005, 6.195, -9.382], [-0.002, 2.631, -9.372], [-2.516, 2.633, -9.361], [1.261, 1.809, -9.372], [1.265, 5.369, -9.365], [-1.256, 5.38, -9.368], [-1.255, 1.816, -9.335], [2.516, 3.574, -8.194], [0.003, 0.024, -8.191], [-0.004, 3.583, -8.19], [-2.517, 3.588, -8.185], [-1.26, 4.443, -8.184], [-3.779, 4.447, -8.185], [1.253, 4.437, -8.176], [3.772, 4.433, -8.171], [2.522, 2.668, -6.929], [0.008, 6.228, -6.922], [-1.25, 5.346, -6.922], [1.266, 5.344, -6.916], [0.001, 2.669, -6.928], [-2.52, 2.673, -6.917], [1.264, 1.786, -6.924], [-1.26, 1.785, -6.912], [0.001, 3.566, -5.665], [0.002, 7.126, -5.66], [2.521, 3.561, -5.66], [-1.259, 4.452, -5.662], [1.261, 4.45, -5.659], [3.778, 4.447, -5.657], [-3.775, 4.452, -5.663], [-2.515, 3.568, -5.656], [-1.254, 5.341, -4.404], [0.002, 2.67, -4.401], [-1.255, 1.785, -4.401], [1.264, 5.346, -4.4], [1.26, 1.78, -4.398], [0.005, 6.224, -4.407], [2.518, 2.663, -4.399], [-2.514, 2.668, -4.4], [-2.518, 3.561, -3.147], [1.259, 4.451, -3.147], [-0.0, 0.0, -3.147], [-1.259, 4.451, -3.147], [-0.0, 3.561, -3.147], [-1.259, 0.89, -3.147], [2.518, 3.561, -3.147], [1.259, 0.89, -3.147], [-1.259, 5.341, -1.888], [-2.518, 2.67, -1.888], [1.259, 1.78, -1.888], [-0.0, 6.231, -1.888], [1.259, 5.341, -1.888], [0.0, 2.67, -1.888], [-1.259, 1.78, -1.888], [2.518, 2.67, -1.888], [0.0, 0.0, -0.629], [-1.259, 4.451, -0.629], [2.518, 3.561, -0.629], [1.259, 0.89, -0.629], [-2.518, 3.561, -0.629], [1.259, 4.451, -0.629], [0.0, 3.561, -0.629], [-1.259, 0.89, -0.629], [1.259, 1.78, 0.629], [0.0, 6.231, 0.629], [-1.259, 1.78, 0.629], [2.518, 2.67, 0.629], [-1.259, 5.341, 0.629], [-2.518, 2.67, 0.629], [1.259, 5.341, 0.629], [-0.0, 2.67, 0.629], [2.518, 3.561, 1.888], [1.259, 0.89, 1.888], [0.0, 3.561, 1.888], [-1.259, 0.89, 1.888], [-0.0, 0.0, 1.888], [-1.259, 4.451, 1.888], [-2.518, 3.561, 1.888], [1.259, 4.451, 1.888], [-1.259, 1.78, 3.147], [2.518, 2.67, 3.147], [1.259, 5.341, 3.147], [0.0, 2.67, 3.147], [1.259, 1.78, 3.147], [-0.0, 6.231, 3.147], [-1.259, 5.341, 3.147], [-2.518, 2.67, 3.147], [2.521, 3.562, 4.404], [-0.003, 0.003, 4.4], [-3.772, 4.441, 4.408], [-0.0, 3.563, 4.389], [-1.257, 4.448, 4.406], [-2.516, 3.564, 4.399], [1.26, 4.451, 4.401], [3.776, 4.456, 4.399], [0.0, 2.658, 5.652], [2.515, 2.653, 5.651], [-0.0, 6.222, 5.662], [-2.51, 2.657, 5.659], [1.257, 1.8, 5.671], [-1.255, 1.803, 5.663], [1.266, 5.367, 5.668], [-1.259, 5.355, 5.674], [2.52, 3.593, 6.823], [0.006, 3.589, 6.846], [-2.514, 3.593, 6.847], [-0.0, 0.03, 6.848], [3.78, 4.415, 6.836], [-3.775, 4.412, 6.867], [1.263, 4.417, 6.856], [-1.254, 4.41, 6.877], [0.026, 3.027, 8.08], [-0.004, 6.592, 8.098], [2.533, 3.018, 8.086], [-2.519, 3.038, 8.127], [-1.253, 1.339, 8.149], [1.261, 1.315, 8.192], [1.274, 4.876, 8.177], [-1.253, 4.868, 8.192], [2.694, 4.217, 10.116], [-2.856, 4.206, 10.348], [-0.162, 5.735, 11.285], [-0.158, 2.717, 11.307], [2.262, 2.752, 13.036], [-2.786, 2.118, 13.042], [0.161, 0.661, 13.933], [-0.901, 4.215, 14.334], [-0.186, 6.226, 16.781], [-0.19, 2.211, 16.782], [2.202, 4.213, 15.874], [-2.578, 4.214, 17.686]]}, "structure_relaxed_in_r2scan": {"lattice_angstrom": [[5.035, 3.561, 0.0], [-5.035, 3.561, 0.0], [-2.515, 2.858, 37.625]], "species": ["Y", "Y", "In", "In", "In", "In", "Y", "Y", "F", "F", "F", "F", "F", "F", "F", "F", "C", "C", "C", "C", "C", "C", "C", "C", "C", "C", "C", "C", "C", "C", "C", "C", "C", "C", "C", "C", "C", "C", "C", "C", "C", "C", "C", "C", "C", "C", "C", "C", "C", "C", "C", "C", "C", "C", "C", "C", "C", "C", "C", "C", "C", "C", "C", "C", "C", "C", "C", "C", "C", "C", "C", "C", "C", "C", "C", "C", "C", "C", "C", "C", "C", "C", "C", "C", "C", "C", "C", "C", "C", "C", "C", "C", "C", "C", "C", "C", "C", "C", "C", "C", "C", "C", "C", "C", "C", "C", "C", "C", "C", "C", "C", "C", "C", "C", "C", "C", "C", "C", "C", "C", "C", "C", "C", "C", "C", "C", "C", "C", "F", "F", "F", "F", "F", "F", "F", "F", "Y", "Y", "In", "In", "In", "In", "Y", "Y", "In", "In", "Y", "Y"], "cartesian_positions_angstrom": [[2.554, 1.515, -16.801], [0.936, 5.438, -17.764], [0.045, 3.397, -15.545], [4.787, 3.908, -15.684], [-2.534, 3.729, -13.818], [2.517, 3.463, -13.926], [0.039, 5.381, -12.829], [-0.009, 1.822, -12.75], [2.502, 3.184, -10.576], [-0.131, 6.712, -10.679], [0.121, 3.173, -10.651], [-2.182, 2.812, -17.433], [-1.331, 4.738, -10.605], [-1.307, 1.429, -10.773], [1.322, 1.178, -10.602], [1.309, 4.998, -10.803], [2.514, 2.61, -9.352], [-0.011, 6.186, -9.389], [0.005, 2.625, -9.374], [-2.522, 2.728, -9.336], [1.262, 1.772, -9.346], [1.314, 5.46, -9.422], [-1.268, 5.333, -9.354], [-1.321, 1.904, -9.405], [2.517, 3.569, -8.189], [-0.018, 0.012, -8.198], [0.005, 3.572, -8.191], [-2.521, 3.562, -8.143], [-1.266, 4.429, -8.159], [-3.778, 4.424, -8.155], [1.265, 4.438, -8.239], [3.763, 4.441, -8.232], [2.51, 2.67, -6.919], [-0.009, 6.231, -6.926], [-1.262, 5.339, -6.91], [1.257, 5.345, -6.94], [-0.002, 2.67, -6.922], [-2.522, 2.678, -6.889], [1.248, 1.778, -6.911], [-1.266, 1.786, -6.936], [-0.008, 3.562, -5.664], [-0.001, 7.122, -5.665], [2.515, 3.561, -5.667], [-1.266, 4.45, -5.654], [1.252, 4.449, -5.674], [3.777, 4.451, -5.672], [-3.777, 4.448, -5.655], [-2.52, 3.554, -5.64], [-1.258, 5.345, -4.404], [-0.001, 2.671, -4.406], [-1.263, 1.786, -4.407], [1.259, 5.345, -4.408], [1.257, 1.784, -4.404], [-0.001, 6.232, -4.406], [2.517, 2.672, -4.404], [-2.521, 2.674, -4.394], [-2.518, 3.561, -3.147], [1.259, 4.451, -3.147], [0.0, 0.0, -3.147], [-1.259, 4.451, -3.147], [0.0, 3.561, -3.147], [-1.259, 0.89, -3.147], [2.518, 3.561, -3.147], [1.259, 0.89, -3.147], [-1.259, 5.341, -1.888], [-2.518, 2.67, -1.888], [1.259, 1.78, -1.888], [0.0, 6.231, -1.888], [1.259, 5.341, -1.888], [0.0, 2.67, -1.888], [-1.259, 1.78, -1.888], [2.518, 2.67, -1.888], [0.0, 0.0, -0.629], [-1.259, 4.451, -0.629], [2.518, 3.561, -0.629], [1.259, 0.89, -0.629], [-2.518, 3.561, -0.629], [1.259, 4.451, -0.629], [0.0, 3.561, -0.629], [-1.259, 0.89, -0.629], [1.259, 1.78, 0.629], [0.0, 6.231, 0.629], [-1.259, 1.78, 0.629], [2.518, 2.67, 0.629], [-1.259, 5.341, 0.629], [-2.518, 2.67, 0.629], [1.259, 5.341, 0.629], [0.0, 2.67, 0.629], [2.518, 3.561, 1.888], [1.259, 0.89, 1.888], [0.0, 3.561, 1.888], [-1.259, 0.89, 1.888], [0.0, 0.0, 1.888], [-1.259, 4.451, 1.888], [-2.518, 3.561, 1.888], [1.259, 4.451, 1.888], [-1.259, 1.78, 3.147], [2.518, 2.67, 3.147], [1.259, 5.341, 3.147], [0.0, 2.67, 3.147], [1.259, 1.78, 3.147], [0.0, 6.231, 3.147], [-1.259, 5.341, 3.147], [-2.518, 2.67, 3.147], [2.516, 3.559, 4.397], [-0.003, 0.008, 4.419], [-3.782, 4.446, 4.398], [0.004, 3.56, 4.401], [-1.256, 4.445, 4.399], [-2.53, 3.563, 4.399], [1.257, 4.444, 4.413], [3.768, 4.449, 4.393], [-0.011, 2.66, 5.651], [2.522, 2.646, 5.669], [0.001, 6.23, 5.715], [-2.523, 2.662, 5.657], [1.26, 1.788, 5.65], [-1.27, 1.801, 5.659], [1.248, 5.349, 5.71], [-1.257, 5.347, 5.658], [2.554, 3.614, 6.789], [-0.023, 3.551, 6.87], [-2.515, 3.583, 6.844], [-0.042, 0.109, 6.926], [3.721, 4.404, 6.781], [-3.762, 4.446, 6.87], [1.284, 4.336, 6.891], [-1.263, 4.426, 6.849], [-0.183, 2.912, 8.07], [-0.008, 6.784, 8.237], [2.549, 2.977, 9.861], [-2.48, 2.959, 8.063], [-1.154, -0.06, 15.412], [1.444, 1.524, 8.073], [1.221, 4.799, 8.266], [-1.276, 5.042, 8.065], [1.499, 4.689, 10.562], [-2.68, 4.85, 11.174], [-0.229, 6.8, 12.136], [-0.655, 2.547, 11.704], [1.767, 3.237, 13.448], [-2.829, 2.585, 13.722], [0.698, 1.074, 15.489], [-0.761, 4.904, 14.648], [-0.057, 6.051, 18.114], [-0.708, 3.227, 17.4], [2.225, 4.44, 16.562], [-3.037, 4.755, 19.009]]}}], "notes_on_the_results": {"notes": ["in cells 1, 2 and 3 some or most of the terminating atoms have left the carbon, so the face is no longer as it's named", "in each cell the relaxation counts as settled only because its last two steps gained under 0.03 eV, so its energy could fall further", "the search could add or remove atoms at the chemical potentials given, as if from a reservoir, and the interface energy includes what that gained; had the two crystals been their only source, with pure elements left over, the same cells would give −7.41 J/m², or less if those elements reacted in turn", "in cell 3 the thin contact has sheared, changed its structure or lost its order, as most atoms in its middle have left its crystal's sites, and the interface energy includes what that gained"]}, "run_times": ["structure search with the learned potential PET-MAD, 4 runs (148 to 222 atoms): 1,422 to 1,646 s each on 16 vCPUs (AMD EPYC).", "r²SCAN relaxation in our DFT code, 3 runs (148 to 220 atoms): 331 to 1,235 s each on 16 vCPUs (Intel Xeon).", "r²SCAN relaxation of a contact's cell in our DFT code, 5 runs (148 to 220 atoms): 171 to 2,771 s each on 16 vCPUs (AMD EPYC).", "r²SCAN single point of a contact's cell in our DFT code, 2 runs (148 to 220 atoms): 81 to 86 s each on 16 vCPUs (AMD EPYC).", "r²SCAN single point of the bulk semiconductor in our DFT code (2 atoms): 3 s on 16 vCPUs (AMD EPYC).", "r²SCAN single points of the bulk references in our DFT code, 5 runs (1 to 2 atoms): 3 to 6 s each on 8 vCPUs (AMD EPYC, Intel Xeon).", "r²SCAN single point of a contact's cell in our DFT code (219 atoms): 107 s on 32 vCPUs (AMD EPYC)."]}